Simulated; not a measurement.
{"formula": "Sr4Pb3SnTe8", "space_group": "R-3m", "property": "orbital make-up of the electronic states", "method": {"name": "r²SCAN+rVV10, with Löwdin's projections of the states", "program": "our DFT code", "known_error": "In our tests on 61 crystals, our DFT code and VASP agreed within 0.05 eV on a centre and 1 point on a share nine times in ten, but another choice of orbitals often changes a share by 10 to 60% of itself, and typically moves a centre by 0.1 eV, or by 0.3 for an early metal's d and 0.7 for a metal's p."}, "notes": ["Our DFT code projects the states on free atoms' orbitals, made orthogonal by Löwdin's method, and our own script averages over energy, so counts and shares are approximate.", "A shell's centre is the mean energy of the middle 80% of its filled states, over all its element's atoms, and its marks are the means around their 10% and 90% points. Its count includes its share of the bonds, so a formally empty shell has one too.", "Energies are from the valence-band top, and states are counted down to −17 eV. A shell may have gaps between its marks, so its centre is a mean and needn't be a level. Weight in a distant band can pull a mark far out, and the centre too.", "The shares of the highest filled and the lowest empty state are means over any states that are degenerate with them. Those within 0.3 eV can differ, since a flatter band nearby can outweigh that state.", "The rest of the states lies in shells that aren't named, such as most elements' outer s, or in no orbital, as between the atoms. Most metals' empty p shells aren't projected on, so their neighbours' counts and shares take in part of that weight.", "The empty d shell of Sr is projected on for the shares, and not for the counts.", "The d shell of Sr is wide enough to take in part of the neighbours' states, so its weight in the filled states can be too high.", "These states are calculated without spin–orbit coupling, which would split Pb 6p, Sn 5p and Te 5p.", "The remaining notes are on the crystal's structure and ground state.", "Without spin–orbit coupling, the gap in r²SCAN+rVV10 of a compound of Pb, Bi or Po can be far wider than the real one, as it is in PbTe and Bi₂Te₃.", "With spin–orbit coupling a gap in r²SCAN+rVV10 is usually too narrow, so it needn't be nearer the real one than the gap without."], "structure": {"cell": {"a": 9.286, "c": 22.883}, "sites": [["Sr", "3a", 0, 0, 0], ["Sr", "9e", 0.5, 0, 0], ["Pb", "9d", 0.5, 0, 0.5], ["Sn", "3b", 0, 0, 0.5], ["Te", "6c", 0, 0, 0.2483], ["Te", "18h", 0.1651, 0.8349, 0.581]], "relaxed_in": "r²SCAN+rVV10", "starting_structure": "a calculated one from the Alexandria database"}, "values": {"filled_shells": {"Pb 6s": {"electrons_per_atom": 2.0, "centre_eV": -7.37, "lower_mark_eV": -9.9, "upper_mark_eV": -1.8}, "Pb 6p": {"electrons_per_atom": 1.7, "centre_eV": null, "lower_mark_eV": null, "upper_mark_eV": -1.7}, "Sn 5s": {"electrons_per_atom": 2.0, "centre_eV": -5.47, "lower_mark_eV": -8.3, "upper_mark_eV": -0.4}, "Sn 5p": {"electrons_per_atom": 1.8, "centre_eV": null, "lower_mark_eV": null, "upper_mark_eV": -1.7}, "Te 5s": {"electrons_per_atom": 1.8, "centre_eV": -10.43, "lower_mark_eV": -11.0, "upper_mark_eV": -8.9}, "Te 5p": {"electrons_per_atom": 4.9, "centre_eV": -1.76, "lower_mark_eV": -3.5, "upper_mark_eV": -0.7}}, "shares_within_0.3_eV_of_the_valence_band_top_percent": {"Te 5p": 68, "Sn 5s": 16, "Sr 4d": 9, "Pb 6s": 3, "Pb 6p": 1, "Te 5s": 1, "the rest": 2}, "shares_within_0.3_eV_of_the_conduction_band_bottom_percent": {"Pb 6p": 42, "Sn 5p": 20, "Te 5s": 15, "Te 5p": 7, "Sr 4d": 5, "the rest": 10}, "shares_of_the_highest_filled_state_percent": {"Te 5p": 76, "Sn 5s": 14, "Pb 6s": 7, "Te 5s": 1, "the rest": 3}, "shares_of_the_lowest_empty_state_percent": {"Pb 6p": 40, "Sn 5p": 21, "Te 5s": 20, "Sr 4d": 3, "Te 5p": 1, "the rest": 14}}, "ground_state": {"method": "r²SCAN+rVV10", "program": "our DFT code", "energy_above_hull_meV_per_atom": 36, "magnetic_order": "none"}, "notes_on_the_results": {"notes": ["Part of Pb 6p lies far down, among the s bands, which pull its lower mark down to −10.0 eV, and can pull its centre too, which comes out at −3.31 eV, so neither is given as a value.", "Part of Sn 5p lies far down, among the s bands, which pull its lower mark down to −9.5 eV, and can pull its centre too, which comes out at −3.28 eV, so neither is given as a value."]}, "run_times": {"this_property": ["Our DFT code, r²SCAN+rVV10 single point with density of states, 2 runs (16 atoms, 4×4×4 k-mesh, 8×8×8 k-mesh for the density of states): 50 to 54 s each on 16 vCPUs (Intel Xeon).", "Of these, the runs added for the analysis of the shells (methods run: r²SCAN+rVV10) used 14 vCPU-minutes.", "Of these, the runs added for the analysis of the band edges (methods run: r²SCAN+rVV10) used 13 vCPU-minutes.", "A calculation may also rest on runs that weren't added for it."]}}